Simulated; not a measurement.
{"formula": "Rb2CoNp3O12", "space_group": "P1", "property": "orbital make-up of the electronic states", "method": {"name": "r²SCAN+U (U = 2.3 eV on Co and 1 eV on Np), with Löwdin's projections of the states", "program": "dft", "known_error": "We haven't tested it with a U on an f shell, and without a U another choice of orbitals often changes a share by 10 to 60% of itself, and typically moves a centre by 0.1 eV, or by 0.3 for an early metal's d and 0.7 for a metal's p."}, "notes": ["The DFT code projects the states on free atoms' orbitals, made orthogonal by Löwdin's method, and our own script averages over energy, so counts and shares are approximate.", "A shell's centre is the mean energy of the middle 80% of its filled states, over all its element's atoms, and its marks are the means around their 10% and 90% points. Its count includes its share of the bonds, so a formally empty shell has one too.", "What a shell has below the lowest energy that is counted, as in the 2s bands of N, O and F, is left out, so its count can be short.", "Energies are from the valence-band top, and states are counted down to −12 eV, or −17 for Rb 4p. A shell may have gaps between its marks, so its centre is a mean and needn't be a level. Weight in a distant band can pull a mark far out, and the centre too.", "The U lowers the filled states of the shell that it acts on and raises the empty ones, so these figures depend on its size.", "In reality the 5f states of Np are much changed by spin–orbit coupling and by correlation, which are left out, so their figures are only a rough guide.", "The shares of the highest filled and the lowest empty state are means over any states that are degenerate with them. Those within 0.3 eV can differ, since a flatter band nearby can outweigh that state.", "The rest of the states lies in shells that aren't named, such as most elements' outer s, or in no orbital, as between the atoms. Most metals' empty p shells aren't projected on, so their neighbours' counts and shares take in part of that weight.", "The d shell of Np is wide enough to take in part of the neighbours' states, so its weight in the filled states can be too high.", "These states are calculated without spin–orbit coupling, which would split Rb 4p.", "The remaining notes are on the crystal's structure and ground state.", "The crystal's structure is within 0.1 Å of space group P-1.", "The ground state's moments on neptunium are the spins alone, without the orbital moments that spin–orbit coupling brings. The real moments on neptunium, and their order, may be quite different, or they may vanish.", "In our tests on oxides, the gap in r²SCAN with a U missed measured ones by 0.5 eV on average, and was about as often too wide as too narrow.", "With spin–orbit coupling a gap in r²SCAN+U is usually too narrow, so it needn't be nearer the real one than the gap without.", "r²SCAN+U can choose the wrong magnetic order, or give one to a crystal that really has none.", "With a U, an order of the d orbitals can distort a crystal far more than it really does."], "caution": "The crystal's structure or ground state is in some doubt; see the notes after the results.", "structure": {"cell": {"a": 7.332, "b": 7.422, "c": 7.448, "alpha": 64.2, "beta": 64.32, "gamma": 63.87}, "sites": [["Rb", "1a", 0, 0, 0], ["Rb", "1a", 0.1557, 0.2954, 0.3341], ["Co", "1a", 0.5774, 0.65, 0.664], ["Np", "1a", 0.0774, 0.6505, 0.6638], ["Np", "1a", 0.577, 0.1505, 0.6635], ["Np", "1a", 0.5775, 0.6504, 0.1636], ["O", "1a", 0.2346, 0.7021, 0.36], ["O", "1a", 0.2555, 0.3207, 0.7208], ["O", "1a", 0.2925, 0.7144, 0.7123], ["O", "1a", 0.5009, 0.9495, 0.0065], ["O", "1a", 0.511, 0.5927, 0.9834], ["O", "1a", 0.5222, 0.9697, 0.594], ["O", "1a", 0.6313, 0.3332, 0.7314], ["O", "1a", 0.6437, 0.7083, 0.3439], ["O", "1a", 0.6538, 0.3514, 0.3207], ["O", "1a", 0.8619, 0.5877, 0.6149], ["O", "1a", 0.8981, 0.9799, 0.6065], ["O", "1a", 0.9203, 0.5991, 0.9675]], "relaxed_in": "r²SCAN+U (U = 2.3 eV on Co and 1 eV on Np)", "starting_structure": "a calculated one from the Alexandria database"}, "values": {"filled_shells": {"Rb 4p": {"electrons_per_atom": 6.0, "centre_eV": -9.53, "lower_mark_eV": -9.6, "upper_mark_eV": -9.5}, "Co 3d": {"electrons_per_atom": 6.7, "centre_eV": -4.66, "lower_mark_eV": -6.4, "upper_mark_eV": -1.3}, "Np 6d": {"electrons_per_atom": 1.7, "centre_eV": -3.4, "lower_mark_eV": -4.6, "upper_mark_eV": -1.9}, "Np 5f": {"electrons_per_atom": 3.6, "centre_eV": -1.71, "lower_mark_eV": -3.4, "upper_mark_eV": -0.2}, "O 2p": {"electrons_per_atom": 4.5, "centre_eV": -2.34, "lower_mark_eV": -4.2, "upper_mark_eV": -0.6}}, "shares_within_0.3_eV_of_the_valence_band_top_percent": {"O 2p": 49, "Np 5f": 42, "Co 3d": 4, "Np 6d": 1, "the rest": 5}, "shares_within_0.3_eV_of_the_conduction_band_bottom_percent": {"Np 5f": 69, "Co 3d": 25, "O 2p": 5, "Np 6d": 1, "the rest": 1}, "shares_of_the_highest_filled_state_percent": {"O 2p": 62, "Np 5f": 20, "Co 3d": 10, "Np 6d": 1, "the rest": 7}, "shares_of_the_lowest_empty_state_percent": {"Np 5f": 100}}, "ground_state": {"method": "r²SCAN+U", "program": "dft", "energy_above_hull_meV_per_atom": 73, "magnetic_order": "antiferromagnetic", "kind_of_order_is_decided_in_this_method": false}, "notes_on_the_results": {"notes": ["The highest energy at which Rb 4p holds most of the states is −9.42 eV, and the next band begins 2.40 eV above that.", "The remaining notes are on the crystal's structure and ground state.", "The crystal's relaxation began in space group R-3m with 18 atoms in the primitive cell, and didn't keep that symmetry.", "Against the structure on which the magnetic orders were first compared, the lowest one's relaxation shifts atoms by up to 0.29 Å.", "The electrons with a U may settle in several states, and this is the lowest that a search found in this cell.", "The ground state's band edges weren't searched for again with spin–orbit coupling, so its gap with that may be too wide."]}, "run_times": {"this_property": ["r²SCAN+U single point with density of states (36 atoms, 48 k-points, 405-point k-mesh for the density of states, spin-polarised): 28 min on 16 vCPUs (Intel Xeon)."]}}